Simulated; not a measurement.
{"formula": "Zn2(C6H10O2N3)(HPO4)(PO4)·H2O", "space_group": "P-1", "property": "a calculation that gave no result", "of": {"calculation": "a search for hops in a learned potential", "settings": {"ion": "Zn", "by": "interstitial"}}, "method": {"name": "a search for hops in a learned potential, for the crystal as relaxed in r²SCAN+rVV10", "program": "UPET 0.3.1, and the DFT code"}, "notes": ["The remaining notes are on the crystal's structure and ground state.", "The gap in r²SCAN+rVV10 is typically 20 to 30% too narrow, by our tests."], "structure": {"cell": {"a": 8.575, "b": 8.933, "c": 9.623, "alpha": 85.71, "beta": 84.21, "gamma": 74.31}, "sites": [["N", "2i", 0.0257, 0.4811, 0.2755], ["N", "2i", 0.1404, 0.664, 0.7024], ["N", "2i", 0.3654, 0.1255, 0.123], ["H", "2i", 0.0488, 0.7976, 0.8842], ["H", "2i", 0.0835, 0.5653, 0.2952], ["H", "2i", 0.161, 0.4924, 0.5532], ["H", "2i", 0.1878, 0.857, 0.0795], ["H", "2i", 0.1719, 0.3506, 0.9569], ["H", "2i", 0.2318, 0.7166, 0.66], ["H", "2i", 0.2091, 0.5092, 0.0326], ["H", "2i", 0.2511, 0.0824, 0.7923], ["H", "2i", 0.2839, 0.1127, 0.2062], ["H", "2i", 0.3387, 0.0811, 0.0353], ["H", "2i", 0.3842, 0.1657, 0.7511], ["H", "2i", 0.4015, 0.3319, 0.1841], ["H", "2i", 0.4799, 0.0573, 0.1482], ["Zn", "2i", 0.2423, 0.0147, 0.5059], ["Zn", "2i", 0.4146, 0.6153, 0.3047], ["C", "2i", 0.0394, 0.7064, 0.8208], ["C", "2i", 0.0663, 0.3851, 0.164], ["C", "2i", 0.0995, 0.5503, 0.6457], ["C", "2i", 0.1999, 0.39, 0.054], ["C", "2i", 0.3668, 0.2905, 0.0908], ["C", "2i", 0.4994, 0.7073, 0.0269], ["P", "2i", 0.0765, 0.8671, 0.2875], ["P", "2i", 0.4665, 0.2565, 0.459], ["O", "2i", 0.0737, 0.8874, 0.1229], ["O", "2i", 0.1001, 0.1155, 0.6595], ["O", "2i", 0.1483, 0.9905, 0.3365], ["O", "2i", 0.1791, 0.7012, 0.3237], ["O", "2i", 0.3469, 0.1001, 0.8276], ["O", "2i", 0.3528, 0.8158, 0.5924], ["O", "2i", 0.3634, 0.1531, 0.422], ["O", "2i", 0.3761, 0.8199, 0.0257], ["O", "2i", 0.4073, 0.4172, 0.3875], ["O", "2i", 0.4556, 0.2707, 0.6195], ["O", "2i", 0.4754, 0.4073, 0.8851]], "relaxed_in": "r²SCAN+rVV10", "starting_structure": "a measured one from the Crystallography Open Database"}, "ground_state": {"method": "r²SCAN+rVV10", "program": "dft", "energy_above_hull_meV_per_atom": 101, "magnetic_order": "none"}, "notes_on_the_results": {"notes": ["No barrier is given for interstitial Zn, since the search in the learned potential failed to reach the saddle of a hop that may decide the barrier, and a second search, in PET-OMat, gave no sound path either. So DFT had no sound path to calculate. The search ran in the learned potential PET-MAD, in a supercell of 74 atoms that repeats every 8.6 Å, with the crystal's lattice held. The interstitial and its saddles were then relaxed again in a cell of 296 atoms (14.2 Å), whose energies are given. The potential has no notion of charge. The interstitial can rest in several forms. Form A is at (0.17, 0.35, 0.58), with 1 C at 1.98 Å and 3 O at 1.98 to 2.18 Å (1 atom of H has moved 1.6 Å). Form B, which is 0.57 eV lower, is at (0.51, 0.07, 0.72), with 4 O at 1.93 to 2.10 Å and 4 H at 2.46 to 2.72 Å (5 atoms of H and O have moved up to 2.0 Å). Form C, which is 0.10 eV lower, is at (0.24, 0.28, 0.69), with 3 O at 1.99 to 2.08 Å and 1 C at 2.08 Å (1 atom of H has moved 1.4 Å). Form D, which is 0.16 eV higher, is at (0.23, 0.61, 0.52), with 1 C at 1.97 Å and 3 O at 1.97 to 2.11 Å (2 atoms of H have moved up to 2.0 Å). Form F, which is 0.23 eV lower, is at (0.71, 0.06, 0.23), with 4 O at 1.95 to 2.05 Å and 4 H at 2.42 to 2.74 Å (1 atom of H has moved 1.2 Å). Form H, which is 0.16 eV higher, is at (0.18, 0.52, 0.45), with 2 O at 1.97 to 2.03 Å and 1 C at 2.00 Å (1 atom of H has moved 1.5 Å). Form K, which is 0.24 eV higher, is at (0.12, 0.76, 0.57), with 1 C at 2.02 Å and 3 O at 2.02 to 2.12 Å (5 atoms of C, H and N have moved up to 1.8 Å). Form N, which is 0.89 eV higher, is at (0.17, 0.15, 0.87), with 2 O at 2.13 Å, 1 more O at 2.64 Å, 1 P at 2.98 Å, 4 H at 2.30 to 2.62 Å and 1 more H at 2.89 Å (1 atom of H has moved 1.6 Å). Form E is 0.24 eV higher, G is 0.58 eV higher, I is 0.47 eV higher, J is 0.14 eV higher, L is 0.26 eV higher, M is 0.58 eV higher and O is 0.32 eV higher. Energies are counted from the interstitial's lowest form. The interstitial's lowest hops are one from form B to form C, of 2.61 Å, with its saddle at 0.53 eV (0.75 in the smaller cell); one from form A to form G, of 1.80 Å, at 0.57 eV in the smaller cell; one from form C to form A, of 1.29 Å, at 0.68 eV (0.20 in the smaller cell); one from form G to form N, of 4.01 Å, at 0.81 eV in the smaller cell; one from form B to form A, in which 2 atoms move together, by 3.03 and 2.88 Å, at 0.88 eV in the smaller cell. A saddle that is given only for the smaller cell couldn't be followed into the larger. Of 145 candidate hops, 45 were followed to a saddle. The search dropped 12 of the 145 beforehand, for lying over about 5 eV halfway or for sliding to another resting place. As the potential relaxes them, without DFT, the hops that it followed to a saddle cross the crystal along a at 1.18 eV, which is at best an upper limit. That figure doesn't count as a value. Halfway along, and roughly relaxed by the potential in the smaller cell, 3 hops whose saddles weren't reached lie at 0.24 eV (though its saddle is probably over 0.54), 0.51 eV and 0.84 eV. The search broke down there, so that is no result. 2 of their bands had their highest images at 0.73 eV and 9.94 eV when given up, which is no result either. The search was then repeated with PET-OMat as the potential. As the potential relaxes them, without DFT, the hops that it followed to a saddle cross the crystal along a at 0.78 eV, which fails a check and may be far off. That figure doesn't count as a value. Every barrier, place, length and energy here, but the perfect crystal's, comes from structures that the learned potential relaxed and DFT didn't. Fixed settings of the search for hops, unless a run says otherwise: BFGS relaxes the defect's forms to 0.015 eV/Å or for 150 steps, whichever comes first. Each hop is first relaxed halfway along, in up to 5 of the roomiest ways past the atoms in between. Only hops that may bear on a barrier, and a few more, get a band, by one of those ways. Another way gets one only if its middle lies below that band's top, so a lower way can be missed. A band starts with 5 to 9 images between its ends, and has springs of 1 eV/Å² and the improved tangent. FIRE moves it to 0.3 eV/Å or for 25 steps, and then, with its top image climbing and looser limits for the others, to 0.04 eV/Å or for 80 steps. A band that passes a resting place is split there. A top image that hasn't settled is then moved on its own, by BFGS. A hop is given up if its ends relax to other places, if over 0.12 eV/Å is left on its top image, or if an atom jumps over 2.2 Å between images. In a larger cell BFGS relaxes each form and saddle to 0.01 eV/Å or for 110 steps, with a saddle kept from moving along its unstable mode, or along its band if none is found. It counts as lost there if its fastest atom's distance to one of its 4 nearest neighbours changes by over 0.3 Å. Any band still running 120 minutes into the search is stopped, and so is any relaxation at 180 minutes. Fixed settings of the denser bands in PET-MAD: up to 12 hops that still have no saddle, and may decide the easiest path or the barrier that was asked for, get such bands from two starts, and keep the lower. Those have 7 to 35 images between their ends, whatever number the run has set, and springs of 5 eV/Å². FIRE moves them whole for up to 250 steps, and only then do their top images climb, by BFGS. They are given up 220 minutes into the search, and in this potential the search's other two limits on time are 180 minutes longer than usual. Within one search, any second potential only recalculates the energies, with no atom moved, and its figures aren't given here."]}, "run_times": {"this_calculation": ["The learned potential PET-MAD, relaxations and nudged elastic bands for an interstitial's hops, then single points of the smaller cell in PET-OMat (75 atoms, at least 45 paths, minima and saddles relaxed again with 297 atoms): 5.6 h on 16 vCPUs (AMD EPYC).", "The learned potential PET-OMat, relaxations and nudged elastic bands for an interstitial's hops, then single points of the smaller cell in PET-MAD (75 atoms, at least 41 paths, minima and saddles relaxed again with 297 atoms): 4.3 h on 16 vCPUs (AMD EPYC).", "Together these used 158 vCPU-hours."]}}